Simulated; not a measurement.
{"formula": "SnCl2", "space_group": "Pnma", "property": "dielectric response", "method": {"name": "r²SCAN perturbation theory for the field, and r²SCAN+rVV10 finite displacements for the vibrations, at 0 K", "program": "dft", "known_error": "In our tests against measurements, in r²SCAN, electronic permittivities of main-group and closed-shell compounds were typically 4% too high (65 crystals), and static ones over 40 were from 6 to 130% too high, the largest worst (8, mostly measured at room temperature)."}, "notes": ["The indices and the reflectance, at normal incidence, hold well below the gap and above the vibrations, and the polarisability is by Clausius and Mossotti's relation. A single permittivity is a mean over directions, and the single index and the reflectance follow from the mean electronic permittivity. The principal indices are listed lowest first, and the birefringence is their spread.", "Tensors have x along a and y in the plane of a and b, and a Born tensor is that of the atom at its site's listed position, with a row for each direction of the field. An element's sites are numbered in the structure's order.", "The listed frequencies are harmonic, at Γ and transverse, with each degenerate set given once. Stability away from Γ wasn't calculated.", "The values leave out spin–orbit coupling.", "The remaining notes are on the crystal's structure and ground state.", "The gap of a halide in r²SCAN+rVV10 is typically 25 to 35% too narrow, by our tests."], "caution": "Some of these results are doubtful; see the notes after them.", "structure": {"cell": {"a": 7.827, "b": 4.316, "c": 9.304}, "sites": [["Sn", "4c", 0.2305, 0.25, 0.0708], ["Cl", "4c", 0.0226, 0.25, 0.8479], ["Cl", "4c", 0.143, 0.25, 0.4223]], "relaxed_in": "r²SCAN+rVV10", "starting_structure": "a measured one from the Crystallography Open Database"}, "values": {"static_permittivity": 59.2, "electronic_permittivity": 4.73, "ionic_permittivity": 54.5, "refractive_index": 2.17, "principal_refractive_indices": [2.063, 2.191, 2.265], "birefringence": 0.202, "reflectance_below_the_gap": 0.137, "electronic_polarisability_Å3_per_formula_unit": 10.4, "static_permittivity_tensor": [[44.7, 0, 0], [0, 124, 0], [0, 0, 8.66]], "electronic_permittivity_tensor": [[4.8, 0, 0], [0, 5.13, 0], [0, 0, 4.25]], "born_charges_e": [{"site": "Sn", "mean": 3.51, "tensor": [[3.59, 0, 0.15], [0, 4.15, 0], [-0.02, 0, 2.78]]}, {"site": "Cl1", "mean": -1.69, "tensor": [[-2.03, 0, -0.53], [0, -1.65, 0], [-0.2, 0, -1.38]]}, {"site": "Cl2", "mean": -1.82, "tensor": [[-1.56, 0, -0.53], [0, -2.5, 0], [-0.24, 0, -1.4]]}], "infrared_active_frequencies_cm-1": [24, 44, 49, 72, 83, 145, 149, 158, 165, 173, 222, 254], "permittivity_that_each_adds": [0.17, 39.5, 9.55, 0.01, 2.69, 1.04, 0.95, 0.01, 0.27, 0.05, 0.29, 0.02], "other_optical_frequencies_cm-1": [17, 23, 24, 55, 80, 87, 88, 101, 107, 116, 137, 139, 150, 166, 166, 166, 173, 179, 193, 202, 213], "highest_polar_longitudinal_frequency_cm-1": 260}, "ground_state": {"method": "r²SCAN+rVV10", "program": "dft", "energy_above_hull_meV_per_atom": 0, "magnetic_order": "none"}, "notes_on_the_results": {"notes": ["Of the 54.5 that the ions add to the mean permittivity, 39.5 comes from the vibration at 44 cm⁻¹ (kinetic energy 63% Cl and 37% Sn) and 9.55 from that at 49 cm⁻¹ (52% Cl and 48% Sn). The lowest vibration that adds 0.1 or more is at 24 cm⁻¹ (71% Sn and 29% Cl), and adds 0.17. The polar vibrations' mean frequency, weighted by what each adds and taken over inverse squares, is 46 cm⁻¹.", "The lowest optical vibration's kinetic energy is 98% Sn, and the highest one's 80% Cl and 20% Sn.", "The lowest frequency is too near zero to tell whether the crystal would distort, since for such a vibration a real one under 20 cm⁻¹ can't be told from an imaginary one.", "The structure's symmetry forbids piezoelectricity."]}, "run_times": {"this_property": ["r²SCAN+rVV10 finite-difference Γ-point phonons with their ground state (12 atoms, 36 k-points): 37 s on 16 vCPUs (AMD EPYC).", "r²SCAN DFPT permittivity and Born charges with their ground state (12 atoms, 36 k-points, further k-points of its own for the field's response): 13 s on 16 vCPUs (AMD EPYC).", "Together these used 13 vCPU-minutes."]}}